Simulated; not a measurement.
{"property": "capture of carriers at a defect's level", "host": "zinc-blende GaAs", "formula": "GaAs", "space_group": "F-43m", "defect": "O on a site of As next to Se on a site of As", "symbol": "O_As–Se_As", "level": "(+1/0)", "series": ["Capture at the levels of O_As–Se_As in zinc-blende GaAs", "Capture at the (+1/0) level of O_As in zinc-blende GaAs, alone and with a neighbouring defect", "Capture at the (+1/0) level of Se_As in zinc-blende GaAs, alone and with a neighbouring defect"], "method": "Every value is calculated by DFT, and not measured, in our plane-wave PAW DFT code. Each is under its method's name: the screened hybrid HSE06; DD-r²SCAN, which is r²SCAN with a share of 1/ε∞ = 0.086 of unscreened exact exchange; the middle-range hybrid HISS; or plain r²SCAN, whose gap is too narrow. The cell has 216 sites, on r²SCAN's lattice, with one mean-value k-point and smooth cutoffs centred on 510 eV (HSE06 and HISS) and 540 eV (DD-r²SCAN and r²SCAN). The defect's runs and the band edges take large frozen cores for As. Each charge's start came from a search of many sites, shapes and spins in r²SCAN and HSE06, on an earlier build. HSE06 relaxed those starts. To find two states that a downhill path joins, one charge's structure is then given the other charge and relaxed. Each method relaxed both states at those spins, and followed each along the line through the minima, with closed shells kept unpolarised. Lower electronic states were searched for at both minima's structures, and not at the other points. The points take a looser SCF tolerance than the default, which moved a test's energy by under 0.2 meV. Where the carrier leaves its orbital on the defect, the difference of the two curves is extended as a straight line. Levels have Kumagai and Oba's correction (Phys. Rev. B 89, 195205), and count from that method's own band edges. The ions beyond the cell are added, as a second vibration that a point charge displaces, to the relaxation energies, Huang–Rhys factors, light, barriers and cross-sections. Cross-sections follow Alkauskas, Yan and Van de Walle (Phys. Rev. B 90, 075202), on each method's anharmonic curves. All take HSE06's electron–phonon coupling with the bands within 26 meV of the edge, uncorrected for the cell's charge, and a point charge's Sommerfeld factor at HSE06's harmonic mean mass. That analysis is by our own code. There is no spin–orbit coupling, dispersion term, vibrational entropy or narrowing of the gap by vibrations.", "lab_check": {"result": "This kind missed most of the marks that were set before it was compared with measurements. Only its levels passed. The figures are HSE06's, mostly for Si, Ge and GaN, and no gate oxide or silicon nitride was checked.", "levels": "Passed in HSE06 and DD-r²SCAN, and missed in the other two. 55 of 57 were found, and missed by 0.13 eV on average (10% of the gap), and by up to 0.67. DD-r²SCAN's missed by 0.13, HISS's by 0.18 and r²SCAN's by 0.28. Differences within a host missed by 0.14 eV, which is 90% of their mean size, though those over 0.2 eV had the right sign in 93% of pairs. The only three in oxides (Ga₂O₃ and ZnO) were all about 0.4 eV too shallow (34 to 71% of their depth). HSE06's gaps of GaN and AlN are 8% too narrow, and the other hybrids' 5 to 16% too wide. Oxides' gaps may be further off.", "relaxation_energies": "Missed. 20 were too large by 0.17 eV on average (53% of the measured mean), as an offset and not a factor, and the other hybrids' were larger still. In GaN about 0.07 eV of that comes from how the measured ones are defined. Changes within a host were good to 28%, and those over 0.1 eV had the right sign in 96% of pairs. Ten phonon energies were 37% too low, largely as they leave out the ions beyond the cell.", "light": "Missed. All 16 energies were too low, by 0.45 eV on average (17%; DD-r²SCAN's missed by 12% and HISS's by 11%) and by up to 1.3 in ZnO, though changes over 0.2 eV within a host all had the right sign. Ten widths in GaN were within 11% on average, but their order was unreliable.", "cross_sections": "Missed badly. 30 of 44 got a value. The 16 that release under three times their relaxation energy were off by a median factor of 10, and by up to 10⁵. The other 14 were off by a median factor of about 6,000, and by up to 10¹⁰ or more, nearly all too low, as were all 7 at attractive centres.", "barriers": "Missed. The cross-sections' own had a value for only 11, which missed by 0.02 eV on average, or as much as their size. Of the 16 classical barriers on the curves, 8 were under 0.1 eV, and the rest were 0.12 to 2.3 eV. So a high barrier or a small cross-section here doesn't show that the real capture is slow."}, "known_error": "A random sample, of 69 levels of 25 defects, was repeated in HSE06 in a cell about twice as large, at one k-point. In gaps over 2 eV the levels moved by 0.3% of the gap on average, the relaxation energies by 1.5% of their mean and the barriers by 5% of theirs. In narrower gaps those were 1.3%, 7% and 27%, the last mostly in a few cases. Cross-sections typically moved under twofold, but at worst by over 10⁵ (in Ge). By the later, fuller set of those repeats, about one in nine distances between the minima, and one in seven Huang–Rhys factors, moved by 10% or more. Searching 26 crossings in all coordinates changed their barriers by about 20% of their mean, and lowered 5 by over 0.1 eV. In a small cell, VASP's HSE06 repeated 172 sums of the two relaxation energies to 0.3% of their mean in the wider gaps, and to 0.5% in the narrower. In one more it ended in another electronic state, and was 55% higher. A barrier that rests on an extended curve is rough. Searching 61 defects again, with three times the random moves, found a lower state at 7 of their 183 stable charges (4%).", "definitions": "Q is the mass-weighted distance along the straight line from the higher charge's minimum (x = 0) to the lower's (x = 1). A charge's relaxation energy is its energy at the other's structure above its own minimum. Its phonon energy is from the cell's curvature along Q about that minimum, and its Huang–Rhys factor counts the phonons in its relaxation. A barrier on the curves is the least classical energy at which the two states meet, with the carrier at its band's edge. Tunnelling or a crossing off the line can make a real activation energy far lower, and a repulsive centre's field adds to it. Marcus's is (released − λ)²/4λ, for the mean relaxation energy λ, where the two are within twofold. A capture is inverted if it releases more than the final charge's relaxation energy. Light's energies are vertical ones, between the level and that band's edge. They're given where they lie in the gap and both charges keep the carrier on the defect, and don't show that it glows. A width is at half height, for a Gaussian. It takes one vibration along the line for all those in the cell, and so is narrower than they would give wherever soft and stiff ones both take part. A cross-section is for direct capture by many phonons alone, into one final structure, and is the coefficient over √(3kT/m), with the density-of-states mass. It leaves out capture through excited or hydrogen-like states, other vibrations, Auger capture and light, so a real one can be far larger. The carrier is taken to be in its band, though many oxides trap holes by themselves. A host's atom between the sites, with an empty site beside it, has sometimes just swung aside by about 1 Å, with its bonds whole. A small v is a vacancy.", "notes_with_values_in_HSE06_unless_they_name_another_method": ["Some of these results are doubtful; see the notes after them."], "band_gap_eV": {"HSE06": 1.35, "DD-r²SCAN": 1.35, "HISS": 1.72, "r²SCAN": 0.96}, "level_above_valence_band_eV": {"HSE06": 0.04, "DD-r²SCAN": 0.03, "HISS": 0.17, "r²SCAN": -0.16}, "distance_between_the_minima_u½Å": {"HSE06": 4.48, "DD-r²SCAN": 4.1, "HISS": 4.44, "r²SCAN": 3.9}, "longest_move_of_an_atom_Å": {"HSE06": 0.41, "DD-r²SCAN": 0.37, "HISS": 0.41, "r²SCAN": 0.34}, "part_of_each_relaxation_energy_from_ions_beyond_the_cell_eV": 0.01, "states": [{"charge": 1, "net_spin_μB": 1, "structure_in_HSE06": "One O lies 0.59 Å from a 4-fold site of As, with 3 Ga at 1.95 to 1.99 Å. One Se lies on a 4-fold site of As, with 4 Ga at 2.50 to 3.18 Å. Those two atoms are 3.62 Å apart.", "relaxation_is_a_rough_one_from_an_extended_curve_in": "HSE06, DD-r²SCAN, HISS and r²SCAN", "relaxation_energy_eV": {"HSE06": 0.42, "DD-r²SCAN": 0.38, "HISS": 0.47, "r²SCAN": 0.24}, "phonon_energy_meV": {"HSE06": 11, "DD-r²SCAN": 12, "HISS": 12, "r²SCAN": 11}, "Huang_Rhys_factor": {"HSE06": 39.0, "DD-r²SCAN": 32.0, "HISS": 38.0, "r²SCAN": 21.0}}, {"charge": 0, "net_spin_μB": 0, "structure_in_HSE06": "One Ga lies between the sites, with 1 O at 1.99 Å, 1 Ga at 2.52 Å and 2 As at 2.61 Å. One O lies 0.77 Å from a 4-fold site of As, with 3 Ga at 1.94 to 1.99 Å. One Se lies on a 4-fold site of As, with 3 Ga at 2.48 Å. A 4-fold site of Ga is empty, 1.36 Å from the Ga, 2.58 Å from the O and 2.42 Å from the Se.", "relaxation_energy_eV": {"HSE06": 0.69, "DD-r²SCAN": 0.64, "HISS": 0.78, "r²SCAN": 0.55}, "phonon_energy_meV": {"HSE06": 22, "DD-r²SCAN": 22, "HISS": 24, "r²SCAN": 22}, "Huang_Rhys_factor": {"HSE06": 31.0, "DD-r²SCAN": 28.0, "HISS": 33.0, "r²SCAN": 25.0}}], "electron_capture": {"reaction": "O_As–Se_As(+1) + e⁻ → O_As–Se_As(0)", "centre": "attractive", "energy_released_eV": {"HSE06": 1.31, "DD-r²SCAN": 1.32, "HISS": 1.55, "r²SCAN": 1.11}, "barrier_rests_on_an_extended_curve_in": "HSE06, DD-r²SCAN, HISS and r²SCAN", "barrier_on_the_curves_eV": {"HSE06": 0.17, "DD-r²SCAN": "0.1 to 0.2, by where the extension begins", "HISS": "0.1 to 0.2, by where the extension begins", "r²SCAN": 0.09}, "Marcus's_barrier_eV": {"HSE06": 0.26, "DD-r²SCAN": 0.33, "HISS": 0.34}, "emitted_light_eV": {"HSE06": 0.62, "DD-r²SCAN": 0.68, "HISS": 0.77, "r²SCAN": 0.56}, "its_width_at_0_K_eV": {"HSE06": 0.23, "DD-r²SCAN": 0.23, "HISS": 0.25, "r²SCAN": 0.22}, "doubts_on_the_cross_section": "An attractive centre often captures much faster through its hydrogen-like states.", "direct_multiphonon_cross_section_at_300_K_cm²": {"HSE06": 2e-15, "r²SCAN": 9.8e-15}, "in_HSE06": {"coupling_eV_per_u½Å": 0.086, "coupling_taken_at": "O_As–Se_As(+1)", "Sommerfeld_factor_at_300_K": 3.2, "coefficient_at_300_K_cm³_per_s": 9.5e-08, "cross_section_cm²": {"150 K": 1.8e-17, "450 K": 1e-14}, "its_activation_energy_near_300_K_eV": 0.13}}, "hole_capture": {"reaction": "O_As–Se_As(0) + h⁺ → O_As–Se_As(+1)", "centre": "neutral", "energy_released_eV": {"HSE06": 0.04, "DD-r²SCAN": 0.03, "HISS": 0.17, "r²SCAN": -0.16}, "barrier_rests_on_an_extended_curve_in": "HSE06 and DD-r²SCAN", "barrier_on_the_curves_eV": {"HSE06": 0.11, "DD-r²SCAN": 0.1, "HISS": 0.07, "r²SCAN": 0.2}, "Marcus's_barrier_eV": {"HSE06": 0.12, "DD-r²SCAN": 0.11, "HISS": 0.08}, "absorbed_light_that_frees_the_carrier_eV": {"HSE06": 0.73, "DD-r²SCAN": 0.66, "HISS": 0.95, "r²SCAN": 0.4}, "direct_multiphonon_cross_section_at_300_K_cm²": {"HSE06": 2.2e-16, "DD-r²SCAN": 2.4e-16, "HISS": 1.3e-15, "r²SCAN": 3.6e-18}, "its_range_among_the_hybrids_in_decades": 0.8, "in_HSE06": {"coupling_eV_per_u½Å": 0.014, "coupling_taken_at": "O_As–Se_As(+1)", "Sommerfeld_factor_at_300_K": 1.0, "coefficient_at_300_K_cm³_per_s": 3.3e-09, "cross_section_cm²": {"150 K": 7.2e-18, "450 K": 6.1e-16}, "its_activation_energy_near_300_K_eV": 0.08}}, "agreement_between_methods": {"the_level_lies": {"in the gap's lower half": "HSE06, DD-r²SCAN and HISS", "outside the gap": "r²SCAN"}, "the_lower_barrier_on_the_curves_is": {"the hole's": "HSE06", "the electron's": "r²SCAN"}, "the_electron's_capture_is": {"inverted": "HSE06, DD-r²SCAN, HISS and r²SCAN"}, "the_hole's_capture_is": {"not inverted": "HSE06, DD-r²SCAN, HISS and r²SCAN"}, "range_of_λ_among_the_hybrids_as_percent_of_its_mean": 21}, "atoms_in_HSE06": {"orbital_that_takes_the_carrier": "By Löwdin's projections at x = 0.5 and one k-point, which can make like atoms differ, it has 20% on Ga7 (mostly p), 18% on Ga1 (mostly p), 6% on O1 (mostly p), 6% on As5 (mostly p) and 6% on As4 (mostly p), and 14% on the half of the atoms that is furthest from the defect.", "bonds_and_near_distances_that_change_most_Å_from_+1_to_0": ["Ga7–Ga1 3.060 → 2.521", "Ga1–As1 2.523 → 2.613", "Ga1–As2 2.524 → 2.613", "Ga2–O1 1.991 → 1.941", "Ga3–O1 1.991 → 1.941", "Ga7–As3 2.478 → 2.528"], "columns": "atom | place at x = 0, in Å from the defect's middle | move to x = 1, in Å | moments at x = 0 and 1, in μB | Bader charges likewise", "nearest_atoms": ["O1 | -1.27 1.27 -0.24 | 0.06 -0.06 -0.17 | 0.08 0.00 | -1.32 -1.33", "Se1 | 1.27 -1.27 0.24 | 0.03 -0.03 -0.01 | 0.00 0.00 | -0.84 -0.81", "Ga1 | -0.77 0.77 1.58 | -0.29 0.29 -0.01 | 0.18 0.00 | 0.96 0.82", "Ga2 | -2.69 0.22 -1.17 | 0.03 -0.01 -0.06 | 0.01 0.00 | 1.07 1.10", "Ga3 | -0.22 2.69 -1.17 | 0.01 -0.03 -0.06 | 0.01 0.00 | 1.07 1.10", "Ga4 | -0.08 -2.77 -1.23 | 0.02 -0.01 0.00 | 0.00 0.00 | 0.88 0.88", "Ga5 | 2.77 0.08 -1.23 | 0.01 -0.02 0.00 | 0.00 0.00 | 0.88 0.88", "Ga6 | 2.75 -2.75 1.62 | 0.01 -0.01 -0.02 | 0.00 0.00 | 0.88 0.88", "Ga7 | -2.93 2.93 1.85 | 0.10 -0.10 0.04 | 0.22 0.00 | 0.63 0.60", "As1 | 1.19 1.56 2.95 | -0.06 -0.03 -0.04 | 0.05 0.00 | -0.78 -0.80", "As2 | -1.56 -1.19 2.95 | 0.03 0.06 -0.04 | 0.05 0.00 | -0.78 -0.80", "As3 | -4.28 4.28 0.28 | 0.05 -0.05 0.05 | 0.01 0.00 | -0.81 -0.81", "As4 | -4.41 1.50 3.13 | -0.03 0.04 0.05 | 0.06 0.00 | -0.80 -0.82", "As5 | -1.50 4.41 3.13 | -0.04 0.03 0.05 | 0.06 0.00 | -0.80 -0.82"]}, "curves_in_HSE06": {"columns": "x | Q in u½Å | the cell's energy in eV above its own minimum, of O_As–Se_As(+1) | of O_As–Se_As(0). Brackets mark a point that the curve leaves out, as one charge's electrons are changing their state there or before it, and a dash one that wasn't obtained.", "points": ["-2.87 | -12.87 | 2.827 | –", "-2.14 | -9.59 | 1.073 | –", "-1.41 | -6.31 | 0.351 | (1.720)", "-0.68 | -3.02 | 0.093 | 1.239", "0.00 | 0.00 | 0.000 | 0.674", "0.25 | 1.12 | 0.018 | 0.439", "0.50 | 2.24 | 0.078 | 0.224", "0.75 | 3.36 | (0.171) | 0.064", "1.00 | 4.48 | (0.197) | 0.000", "1.38 | 6.19 | (0.414) | 0.208", "1.63 | 7.31 | (0.850) | 0.644", "1.88 | 8.44 | (1.656) | 1.451", "2.12 | 9.48 | (2.868) | 2.664"]}, "host_crystal": {"primitive_cell_Å": ["2.8340 -2.8341 0.0000", "-2.8340 0.0000 -2.8340", "2.8340 2.8341 0.0000"], "supercell_matrix": [[3, 6, 3], [3, 0, 3], [3, 0, -3]], "nearest_image_Å": 17, "means_over_directions_in_r²SCAN": {"optical_permittivity": 11.67, "static_permittivity": 13.6, "mean_longitudinal_optical_phonon_meV": 36}, "masses_of_one_band_and_valley_in_HSE06": {"electron": {"density_of_states": 0.061, "harmonic_mean": 0.061}, "hole": {"density_of_states": 0.58, "harmonic_mean": 0.13}}}, "notes_on_the_results": {"notes_with_values_in_HSE06_unless_they_name_another_method": ["This O_As–Se_As(+1) lies 0.10 eV above the lowest that was found at that charge, though at one k-point that may only reflect how it's turned. The level between the two charges' lowest states is at 0.14 eV from the valence band's edge.", "O_As–Se_As(+1) is never the lowest charge (a negative U), by at least 0.33 eV: +2 and 0 are equal at 0.47 eV from the valence band's edge.", "In DD-r²SCAN the range of the electron's barrier includes an extension from a point at which two orbitals seem to mix, which tends to be too high.", "In r²SCAN the level lies outside the gap, so one of the two charges would give up its carrier to a band.", "In this host bonds that should be equal can come out slightly unequal. "]}, "run_times": ["HSE06 relaxation and search for lower electronic states in our DFT code, 3 runs (216 atoms): 53 to 93 s each on one H100.", "HSE06 in our DFT code: both charges' relaxations, the points of both curves, and the searches for lower electronic states (216 atoms): 598 s on one H100.", "HSE06 relaxation of the perfect supercell, and band edges in the primitive cell, in our DFT code (216 atoms): 16 s on one H100.", "HSE06 electron–phonon couplings with the band edges in our DFT code (216 atoms): 391 s on one H100.", "DD-r²SCAN in our DFT code: both charges' relaxations, the points of both curves, and the searches for lower electronic states (216 atoms): 661 s on one H100.", "DD-r²SCAN relaxation of the perfect supercell, and band edges in the primitive cell, in our DFT code (216 atoms): 33 s on one H100.", "HISS in our DFT code: both charges' relaxations, the points of both curves, and the searches for lower electronic states (216 atoms): 635 s on one H100.", "HISS relaxation of the perfect supercell, and band edges in the primitive cell, in our DFT code (216 atoms): 32 s on one H100.", "r²SCAN in our DFT code: both charges' relaxations, the points of both curves, and the searches for lower electronic states (216 atoms): 3,843 s on 32 vCPUs (AMD EPYC 9755).", "r²SCAN relaxation of the perfect supercell, and band edges in the primitive cell, in our DFT code (216 atoms): 182 s on 32 vCPUs (Intel Xeon)."]}